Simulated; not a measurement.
{"formula": "Cs2AcU3O12", "space_group": "R-3m", "property": "band gap", "method": {"name": "HSE06, without phonons or spin–orbit coupling", "program": "dft"}, "notes": ["HSE06 exaggerates a metal's splitting of the spins, and can make a half-metal of one that really has no such gap, or no moments.", "The calculation keeps the crystal's symmetry, so it could miss a gap that needs orbitals or charges to order, or atoms to pair.", "The remaining notes are on the crystal's structure and ground state.", "Without a U, r²SCAN can turn an insulating oxide or halide with moments into a metal.", "r²SCAN can give a metal moments that are too large, or that the real one lacks, and can choose the wrong order."], "caution": "Some of these results are doubtful; see the notes after them.", "values": {"band_gap_eV": 0.0, "gap_of_one_spin_eV": 4.08}, "structure": {"cell": {"a": 8.254, "c": 17.822}, "sites": [["Cs", "6c", 0, 0, 0.387], ["Ac", "3a", 0, 0, 0], ["U", "9d", 0.5, 0, 0.5], ["O", "18h", 0.1217, 0.8783, 0.1599], ["O", "18h", 0.1654, 0.8346, 0.9414]], "relaxed_in": "r²SCAN", "starting_structure": "a calculated one from the Alexandria database"}, "ground_state": {"method": "r²SCAN", "program": "dft", "energy_above_hull_meV_per_atom": 66, "band_gap_eV": 0.0, "band_gap_with_spin_orbit_eV": 0.0, "magnetic_order": "ferromagnetic", "kind_of_order_is_decided_in_this_method": false}, "notes_on_the_results": {"notes": ["The bands touch, cross or nearly do, so any gap is under 0.05 eV.", "The band edges aren't followed once the gap has closed, so how far the bands overlap or have crossed is unknown.", "It is a half-metal in HSE06: the majority spin has a gap of 4.08 eV, with the Fermi level about 0.4 eV above the gap's lower edge.", "In r²SCAN it is a half-metal too.", "The remaining notes are on the crystal's structure and ground state.", "The magnetic order is undecided, since the lowest states are too close to rank with confidence.", "The ground state's Fermi level lies about 0.1 eV below a gap of about 2.1 eV, with 1 hole between them for every 18 atoms.", "The moments vanish in a run with spin–orbit coupling, so the magnetic order that is given may exist only without it."], "on_the_method": {"known_error": "In our tests HSE06 and r²SCAN disagreed on which magnets are half-metals, as on Co₂MnSi and Co₂FeSi, and we have no test of one spin's gap against measurement."}}, "run_times": {"this_property": ["HSE06 single point with band energies (18 atoms, 3×3×3 k-mesh, bands at 8 k-points, spin-polarised): 5.9 min on 32 vCPUs (Intel Xeon).", "PBEsol+U single point (18 atoms, 9 k-points, spin-polarised): 26 s on 4 vCPUs (Intel Xeon).", "HSE06 single point (18 atoms, 3×3×3 k-mesh, spin-polarised): 1.9 min on 16 vCPUs (Intel Xeon).", "Together these used 3.7 vCPU-hours."]}}